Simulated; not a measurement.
{"formula": "La2ScPd4Sn3", "space_group": "P-4m2", "property": "Bader charges", "method": {"name": "r²SCAN, with Bader's analysis of the density", "program": "our DFT code", "known_error": "In our tests on over 100 crystals, our DFT code's and VASP's mean charges of an element differed by 0.01 e in the median, and by about 0.3 e at most, in perchlorates, where our DFT code's match a calculation with all the electrons."}, "notes": ["Sites are numbered by element in the order of the structure's list, and are given only where an element's atoms differ by 0.05 e or more.", "A Bader charge is not an oxidation state: in a salt it's usually smaller, and in an alloy it also counts how the atoms share the space.", "Our own script averages the atoms' charges, and gives any maximum of the density on a bond between two like atoms of a non-metal or metalloid to those atoms.", "Electrons between the atoms, as in an electride, count as an atom's unless the density has a maximum there.", "The values leave out spin–orbit coupling."], "structure": {"cell": {"a": 4.577, "c": 10.872}, "sites": [["La", "2g", 0, 0.5, 0.2667], ["Sc", "1a", 0, 0, 0], ["Pd", "1c", 0.5, 0.5, 0.5], ["Pd", "1d", 0, 0, 0.5], ["Pd", "2g", 0, 0.5, 0.8665], ["Sn", "1b", 0.5, 0.5, 0], ["Sn", "2g", 0, 0.5, 0.6269]], "relaxed_in": "r²SCAN", "starting_structure": "a calculated one from the Alexandria database"}, "values": {"mean_charges_e": {"La": 1.55, "Sc": 1.49, "Pd": -1.1, "Sn": -0.06}, "charges_of_unlike_sites_e": {"Pd1": -0.81, "Pd2": -0.79, "Pd3": -1.4, "Sn1": -0.29, "Sn2": 0.06}, "mean_basin_volumes_Å3": {"La": 23.9, "Sc": 12.8, "Pd": 24.1, "Sn": 23.6}}, "ground_state": {"method": "r²SCAN", "program": "our DFT code", "energy_above_hull_meV_per_atom": 55, "magnetic_order": "none"}, "run_times": {"this_property": ["Our DFT code, r²SCAN single point with Bader charges (10 atoms, 384 k-points): 41 s on 4 vCPUs (AMD EPYC)."]}}